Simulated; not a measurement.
{"material": "amorphous Ba₂Sc₂O₅ on GaN", "family": "amorphous insulators on GaN and silicon carbide", "design": {"channel": "GaN", "host": "Ba", "guest": "Sc", "share": 0.5, "nitrogen": 0}, "what": "one periodic stack of amorphous Ba₂Sc₂O₅ and GaN(0001), with two interfaces", "formula": "Ba22Ga120Sc22H18N120O64", "method": "Quenched from the melt with the learned potential PET-MAD, and partly relaxed in r²SCAN with the channel's inner planes held. The barriers use this stack's line-up, HSE06 edges for the channel, and dielectric-dependent PBE0 edges for the vibrating glass. The channel is two mirrored halves, whose backs are capped with hydrogen and face each other across a gap.", "check_against_measurements": {"summary": "Barriers for holes were compared with 18 photoemission values from three groups, mostly of simple oxides on GaN. A change of insulator within one group's values was 0.63 eV off, against 1.03 eV for predicting no change, but among the metal oxides alone it was hardly better than predicting no change. Barriers for electrons failed the same check (1.6 eV off, no better than no change), and oxynitrides, the interface's own dipole and the other properties are unchecked.", "properties": {"barrier for holes": {"bar": "missed, with an error in a change of 0.63 eV, where 0.5 was allowed and predicting no change gives 1.03", "least_change_taken_as_resolved": "0.65 eV"}}, "failed": {"barrier for electrons": "an error in a change of 1.63 eV, against a bar of 0.50 and 1.60 for predicting no change"}}, "known_limit": "Against 12 measured cases on GaN and SiC, ten of this method's conduction edges were within about 0.8 eV, as often high as low. MgO's was about 3 eV too low, and that of an oxide of Al and Ti 1.5 eV too high. So a change in the barrier for electrons between insulators was no better than predicting none.", "caveats": ["By our own rule, a cell is partly crystallised if its cations' strongest Bragg peak is over half a perfect crystal's. Glassy ones have 0.15 to 0.4 of it, and some lie between.", "The hybrid's gaps of these glasses can miss those of real films by about 2 eV either way. Silica's is 9.9 eV against a measured 8.9 (Afanas'ev and Stesmans, 2000), and MgO's barriers on GaN are 2.3 eV for holes and 0.1 for electrons, against a measured 1.2 and 2.8 (Supardan and colleagues, 2019)."], "quench_ps": 13.8, "partly_crystallised": false, "strongest_bragg_peak_of_the_cations": 0.208, "barriers_ev": {"electrons": 1.509, "holes": 0.076}, "r2scan_gap_at_one_k_point_ev": 1.376, "largest_force_left_ev_angstrom": 0.396, "structure_from_learned_potential": {"lattice_angstrom": [[9.567, 5.524, 0.0], [-9.567, 5.524, 0.0], [0.0, 0.0, 51.635]], "sites_fractional": [["Ga", 0.0044, 0.5025, 0.5346], ["Ga", 0.1568, 0.8191, 0.5449], ["Ga", 0.0054, 0.9991, 0.5425], ["Ga", 0.1723, 0.3379, 0.5449], ["Ga", 0.3358, 0.6646, 0.544], ["Ga", 0.3344, 0.166, 0.5365], ["Ga", 0.5013, 0.4999, 0.5476], ["Ga", 0.6796, 0.8412, 0.5449], ["Ga", 0.4986, 0.9967, 0.548], ["Ga", 0.67, 0.3345, 0.5455], ["Ga", 0.8313, 0.664, 0.533], ["Ga", 0.8321, 0.1686, 0.5451], ["N", 0.1718, 0.6679, 0.529], ["N", 0.3274, 0.9927, 0.5328], ["N", 0.1693, 0.1699, 0.5301], ["N", 0.3384, 0.4982, 0.5315], ["N", 0.5057, 0.8352, 0.5327], ["N", 0.5033, 0.3345, 0.5318], ["N", 0.6637, 0.6645, 0.5309], ["N", 0.8421, 0.0081, 0.5307], ["N", 0.6638, 0.1654, 0.5326], ["N", 0.8345, 0.4978, 0.5289], ["N", 1.0, 0.8317, 0.5294], ["N", 0.0021, 0.3334, 0.531], ["Ga", 0.17, 0.6691, 0.4917], ["Ga", 0.3337, 0.9972, 0.4934], ["Ga", 0.1657, 0.1676, 0.4923], ["Ga", 0.3341, 0.4996, 0.4939], ["Ga", 0.5011, 0.8343, 0.4945], ["Ga", 0.5025, 0.3363, 0.4932], ["Ga", 0.6618, 0.6666, 0.4926], ["Ga", 0.8337, 0.0009, 0.4934], ["Ga", 0.6658, 0.1655, 0.4944], ["Ga", 0.8318, 0.4971, 0.4907], ["Ga", 0.0031, 0.8363, 0.4917], ["Ga", 0.0, 0.3299, 0.4926], ["N", 0.0, 0.5, 0.4807], ["N", 0.1667, 0.8333, 0.4807], ["N", 0.0, 0.0, 0.4807], ["N", 0.1667, 0.3333, 0.4807], ["N", 0.3333, 0.6667, 0.4807], ["N", 0.3333, 0.1667, 0.4807], ["N", 0.5, 0.5, 0.4807], ["N", 0.6667, 0.8333, 0.4807], ["N", 0.5, 0.0, 0.4807], ["N", 0.6667, 0.3333, 0.4807], ["N", 0.8333, 0.6667, 0.4807], ["N", 0.8333, 0.1667, 0.4807], ["Ga", 0.0, 0.5, 0.4428], ["Ga", 0.1667, 0.8333, 0.4428], ["Ga", 0.0, 0.0, 0.4428], ["Ga", 0.1667, 0.3333, 0.4428], ["Ga", 0.3333, 0.6667, 0.4428], ["Ga", 0.3333, 0.1667, 0.4428], ["Ga", 0.5, 0.5, 0.4428], ["Ga", 0.6667, 0.8333, 0.4428], ["Ga", 0.5, 0.0, 0.4428], ["Ga", 0.6667, 0.3333, 0.4428], ["Ga", 0.8333, 0.6667, 0.4428], ["Ga", 0.8333, 0.1667, 0.4428], ["N", 0.1667, 0.6667, 0.4304], ["N", 0.3333, 1.0, 0.4304], ["N", 0.1667, 0.1667, 0.4304], ["N", 0.3333, 0.5, 0.4304], ["N", 0.5, 0.8333, 0.4304], ["N", 0.5, 0.3333, 0.4304], ["N", 0.6667, 0.6667, 0.4304], ["N", 0.8333, 1.0, 0.4304], ["N", 0.6667, 0.1667, 0.4304], ["N", 0.8333, 0.5, 0.4304], ["N", 0.0, 0.8333, 0.4304], ["N", 1.0, 0.3333, 0.4304], ["Ga", 0.1667, 0.6667, 0.3925], ["Ga", 0.3333, 1.0, 0.3925], ["Ga", 0.1667, 0.1667, 0.3925], ["Ga", 0.3333, 0.5, 0.3925], ["Ga", 0.5, 0.8333, 0.3925], ["Ga", 0.5, 0.3333, 0.3925], ["Ga", 0.6667, 0.6667, 0.3925], ["Ga", 0.8333, 1.0, 0.3925], ["Ga", 0.6667, 0.1667, 0.3925], ["Ga", 0.8333, 0.5, 0.3925], ["Ga", 0.0, 0.8333, 0.3925], ["Ga", 1.0, 0.3333, 0.3925], ["N", 0.0, 0.5, 0.3801], ["N", 0.1667, 0.8333, 0.3801], ["N", 0.0, 0.0, 0.3801], ["N", 0.1667, 0.3333, 0.3801], ["N", 0.3333, 0.6667, 0.3801], ["N", 0.3333, 0.1667, 0.3801], ["N", 0.5, 0.5, 0.3801], ["N", 0.6667, 0.8333, 0.3801], ["N", 0.5, 0.0, 0.3801], ["N", 0.6667, 0.3333, 0.3801], ["N", 0.8333, 0.6667, 0.3801], ["N", 0.8333, 0.1667, 0.3801], ["Ga", 0.0, 0.5, 0.3422], ["Ga", 0.1667, 0.8333, 0.3422], ["Ga", 0.0, 0.0, 0.3422], ["Ga", 0.1667, 0.3333, 0.3422], ["Ga", 0.3333, 0.6667, 0.3422], ["Ga", 0.3333, 0.1667, 0.3422], ["Ga", 0.5, 0.5, 0.3422], ["Ga", 0.6667, 0.8333, 0.3422], ["Ga", 0.5, 0.0, 0.3422], ["Ga", 0.6667, 0.3333, 0.3422], ["Ga", 0.8333, 0.6667, 0.3422], ["Ga", 0.8333, 0.1667, 0.3422], ["N", 0.1667, 0.6667, 0.3298], ["N", 0.3333, 1.0, 0.3298], ["N", 0.1667, 0.1667, 0.3298], ["N", 0.3333, 0.5, 0.3298], ["N", 0.5, 0.8333, 0.3298], ["N", 0.5, 0.3333, 0.3298], ["N", 0.6667, 0.6667, 0.3298], ["N", 0.8333, 1.0, 0.3298], ["N", 0.6667, 0.1667, 0.3298], ["N", 0.8333, 0.5, 0.3298], ["N", 0.0, 0.8333, 0.3298], ["N", 1.0, 0.3333, 0.3298], ["H", 0.3333, 1.0, 0.31], ["H", 0.1667, 0.1667, 0.31], ["H", 0.3333, 0.5, 0.31], ["H", 0.5, 0.8333, 0.31], ["H", 0.6667, 0.6667, 0.31], ["H", 0.6667, 0.1667, 0.31], ["H", 0.8333, 0.5, 0.31], ["H", 0.0, 0.8333, 0.31], ["H", 1.0, 0.3333, 0.31], ["Ga", 0.9981, 0.4963, 0.0009], ["Ga", 0.1845, 0.837, 0.001], ["Ga", 0.0004, 0.0011, 0.9961], ["Ga", 0.1721, 0.3398, 0.997], ["Ga", 0.3359, 0.6878, 0.0003], ["Ga", 0.3328, 0.1684, 0.9971], ["Ga", 0.505, 0.5068, 0.0076], ["Ga", 0.6739, 0.8355, 0.9977], ["Ga", 0.4863, 0.9851, 0.0035], ["Ga", 0.6645, 0.3329, 0.9978], ["Ga", 0.8496, 0.6678, 0.0017], ["Ga", 0.8343, 0.1656, 0.9996], ["N", 0.1624, 0.6624, 0.0135], ["N", 0.3351, 0.01, 0.0142], ["N", 0.1673, 0.1703, 0.0099], ["N", 0.3376, 0.5125, 0.0108], ["N", 0.5114, 0.8328, 0.0136], ["N", 0.4996, 0.3355, 0.012], ["N", 0.6778, 0.6709, 0.012], ["N", 0.8355, 0.9997, 0.0119], ["N", 0.6603, 0.1616, 0.0103], ["N", 0.8301, 0.4929, 0.0133], ["N", 0.0141, 0.8416, 0.0117], ["N", 0.0028, 0.3315, 0.0123], ["Ga", 0.1654, 0.6659, 0.051], ["Ga", 0.3327, 0.0017, 0.0512], ["Ga", 0.1662, 0.1665, 0.0486], ["Ga", 0.3307, 0.5008, 0.0504], ["Ga", 0.5022, 0.8327, 0.051], ["Ga", 0.4997, 0.3305, 0.0505], ["Ga", 0.6704, 0.6701, 0.0509], ["Ga", 0.8343, 0.0001, 0.0495], ["Ga", 0.6668, 0.1667, 0.0496], ["Ga", 0.8327, 0.4985, 0.0505], ["Ga", 0.0031, 0.8365, 0.0497], ["Ga", 0.0005, 0.3327, 0.0499], ["N", 0.0, 0.5, 0.0627], ["N", 0.1667, 0.8333, 0.0627], ["N", 0.0, 0.0, 0.0627], ["N", 0.1667, 0.3333, 0.0627], ["N", 0.3333, 0.6667, 0.0627], ["N", 0.3333, 0.1667, 0.0627], ["N", 0.5, 0.5, 0.0627], ["N", 0.6667, 0.8333, 0.0627], ["N", 0.5, 0.0, 0.0627], ["N", 0.6667, 0.3333, 0.0627], ["N", 0.8333, 0.6667, 0.0627], ["N", 0.8333, 0.1667, 0.0627], ["Ga", 0.0, 0.5, 0.1006], ["Ga", 0.1667, 0.8333, 0.1006], ["Ga", 0.0, 0.0, 0.1006], ["Ga", 0.1667, 0.3333, 0.1006], ["Ga", 0.3333, 0.6667, 0.1006], ["Ga", 0.3333, 0.1667, 0.1006], ["Ga", 0.5, 0.5, 0.1006], ["Ga", 0.6667, 0.8333, 0.1006], ["Ga", 0.5, 0.0, 0.1006], ["Ga", 0.6667, 0.3333, 0.1006], ["Ga", 0.8333, 0.6667, 0.1006], ["Ga", 0.8333, 0.1667, 0.1006], ["N", 0.1667, 0.6667, 0.113], ["N", 0.3333, 1.0, 0.113], ["N", 0.1667, 0.1667, 0.113], ["N", 0.3333, 0.5, 0.113], ["N", 0.5, 0.8333, 0.113], ["N", 0.5, 0.3333, 0.113], ["N", 0.6667, 0.6667, 0.113], ["N", 0.8333, 1.0, 0.113], ["N", 0.6667, 0.1667, 0.113], ["N", 0.8333, 0.5, 0.113], ["N", 0.0, 0.8333, 0.113], ["N", 1.0, 0.3333, 0.113], ["Ga", 0.1667, 0.6667, 0.1509], ["Ga", 0.3333, 1.0, 0.1509], ["Ga", 0.1667, 0.1667, 0.1509], ["Ga", 0.3333, 0.5, 0.1509], ["Ga", 0.5, 0.8333, 0.1509], ["Ga", 0.5, 0.3333, 0.1509], ["Ga", 0.6667, 0.6667, 0.1509], ["Ga", 0.8333, 1.0, 0.1509], ["Ga", 0.6667, 0.1667, 0.1509], ["Ga", 0.8333, 0.5, 0.1509], ["Ga", 0.0, 0.8333, 0.1509], ["Ga", 1.0, 0.3333, 0.1509], ["N", 0.0, 0.5, 0.1633], ["N", 0.1667, 0.8333, 0.1633], ["N", 0.0, 0.0, 0.1633], ["N", 0.1667, 0.3333, 0.1633], ["N", 0.3333, 0.6667, 0.1633], ["N", 0.3333, 0.1667, 0.1633], ["N", 0.5, 0.5, 0.1633], ["N", 0.6667, 0.8333, 0.1633], ["N", 0.5, 0.0, 0.1633], ["N", 0.6667, 0.3333, 0.1633], ["N", 0.8333, 0.6667, 0.1633], ["N", 0.8333, 0.1667, 0.1633], ["Ga", 0.0, 0.5, 0.2012], ["Ga", 0.1667, 0.8333, 0.2012], ["Ga", 0.0, 0.0, 0.2012], ["Ga", 0.1667, 0.3333, 0.2012], ["Ga", 0.3333, 0.6667, 0.2012], ["Ga", 0.3333, 0.1667, 0.2012], ["Ga", 0.5, 0.5, 0.2012], ["Ga", 0.6667, 0.8333, 0.2012], ["Ga", 0.5, 0.0, 0.2012], ["Ga", 0.6667, 0.3333, 0.2012], ["Ga", 0.8333, 0.6667, 0.2012], ["Ga", 0.8333, 0.1667, 0.2012], ["N", 0.1667, 0.6667, 0.2136], ["N", 0.3333, 1.0, 0.2136], ["N", 0.1667, 0.1667, 0.2136], ["N", 0.3333, 0.5, 0.2136], ["N", 0.5, 0.8333, 0.2136], ["N", 0.5, 0.3333, 0.2136], ["N", 0.6667, 0.6667, 0.2136], ["N", 0.8333, 1.0, 0.2136], ["N", 0.6667, 0.1667, 0.2136], ["N", 0.8333, 0.5, 0.2136], ["N", 0.0, 0.8333, 0.2136], ["N", 1.0, 0.3333, 0.2136], ["H", 0.3333, 1.0, 0.2333], ["H", 0.1667, 0.1667, 0.2333], ["H", 0.3333, 0.5, 0.2333], ["H", 0.5, 0.8333, 0.2333], ["H", 0.6667, 0.6667, 0.2333], ["H", 0.6667, 0.1667, 0.2333], ["H", 0.8333, 0.5, 0.2333], ["H", 0.0, 0.8333, 0.2333], ["H", 1.0, 0.3333, 0.2333], ["O", 0.8898, 0.5868, 0.6879], ["Sc", 0.8255, 0.0581, 0.724], ["Sc", 0.8053, 0.1556, 0.8366], ["Sc", 0.8532, 0.2514, 0.8944], ["Ba", 0.1357, 0.6691, 0.6701], ["Ba", 0.9933, 0.0483, 0.8779], ["O", 0.6701, 0.8184, 0.962], ["Ba", 0.1748, 0.5226, 0.844], ["O", 0.9924, 0.4894, 0.9657], ["O", 0.3604, 0.5363, 0.8186], ["O", 0.4194, 0.817, 0.8599], ["Ba", 0.0864, 0.5352, 0.6025], ["Sc", 0.8223, 0.026, 0.9368], ["O", 0.9065, 0.4101, 0.9176], ["O", 0.1593, 0.7403, 0.8092], ["O", 0.5208, 0.5052, 0.5825], ["O", 0.9449, 0.2262, 0.7473], ["O", 0.4193, 0.0659, 0.7834], ["O", 0.0996, 0.7584, 0.5776], ["O", 0.357, 0.1663, 0.9625], ["Ba", 0.2572, 0.9912, 0.6045], ["O", 0.6615, 0.3451, 0.9621], ["O", 0.8848, 0.1054, 0.804], ["O", 0.1569, 0.9522, 0.7666], ["O", 0.9787, 0.7518, 0.6378], ["O", 0.9696, 0.275, 0.8619], ["O", 0.6533, 0.9346, 0.6434], ["O", 0.5907, 0.6394, 0.7826], ["O", 0.7327, 0.977, 0.8557], ["O", 0.2759, 0.5908, 0.6377], ["Ba", 0.863, 0.7341, 0.5946], ["O", 0.7791, 0.4267, 0.6305], ["O", 0.7034, 0.1373, 0.7142], ["Ba", 0.4863, 0.0602, 0.941], ["O", 0.9712, 0.1958, 0.9175], ["O", 0.4577, 0.7489, 0.7155], ["Ba", 0.8662, 0.4078, 0.7219], ["O", 0.6274, 0.0997, 0.817], ["O", 0.2989, 0.6361, 0.5776], ["O", 0.6865, 0.0512, 0.9119], ["Sc", 0.6103, 0.4195, 0.608], ["O", 0.8322, 0.8755, 0.9129], ["O", 0.8895, 0.6716, 0.9674], ["Ba", 0.515, 0.7603, 0.6059], ["Sc", 0.389, 0.4604, 0.7868], ["Sc", 0.2579, 0.673, 0.7294], ["O", 0.8445, 0.174, 0.9639], ["O", 0.5327, 0.396, 0.8915], ["Sc", 0.5753, 0.9855, 0.8779], ["O", 0.6916, 0.5051, 0.7373], ["Sc", 0.6901, 0.521, 0.7759], ["O", 0.4196, 0.8052, 0.7667], ["Sc", 0.5375, 0.7293, 0.75], ["O", 0.1376, 0.5117, 0.7072], ["O", 0.9576, 0.0467, 0.7009], ["Ba", 0.4523, 0.0423, 0.7068], ["O", 0.3418, 0.8419, 0.9776], ["O", 0.6519, 0.5939, 0.6342], ["Sc", 0.8164, 0.7752, 0.9466], ["O", 0.8871, 0.6743, 0.7797], ["Sc", 0.833, 0.495, 0.945], ["Ba", 0.456, 0.3958, 0.9383], ["O", 0.7133, 0.3922, 0.5783], ["Sc", 0.9904, 0.1329, 0.5925], ["Ba", 0.978, 0.7838, 0.7318], ["Sc", 0.9937, 0.5736, 0.79], ["Ba", 0.6728, 0.1543, 0.6175], ["Ba", 0.9536, 0.8993, 0.8034], ["O", 0.447, 0.2399, 0.6162], ["O", 0.3934, 0.5067, 0.7463], ["Ba", 0.2581, 0.9247, 0.8493], ["O", 0.6947, 0.2076, 0.8679], ["O", 0.7503, 0.3905, 0.7925], ["Ba", 0.7271, 0.6509, 0.8824], ["O", 0.1918, 0.374, 0.962], ["O", 0.0377, 0.4243, 0.8009], ["Sc", 0.5292, 0.2398, 0.8737], ["O", 0.4836, 0.3442, 0.7845], ["O", 0.0477, 0.0009, 0.5771], ["O", 0.7341, 0.8552, 0.5781], ["O", 0.0026, 0.8747, 0.8495], ["Sc", 0.312, 0.1562, 0.7674], ["O", 0.1106, 0.6545, 0.7576], ["Sc", 0.5531, 0.2301, 0.8084], ["Ba", 0.8821, 0.9548, 0.6561], ["Sc", 0.4926, 0.4202, 0.7256], ["Ba", 0.6662, 0.0772, 0.7712], ["Sc", 0.8099, 0.5822, 0.6531], ["O", 0.2295, 0.8153, 0.7109], ["Ba", 0.2998, 0.3714, 0.6229], ["O", 0.9563, 0.9733, 0.9615], ["O", 0.2041, 0.2583, 0.7781], ["O", 0.477, 0.9931, 0.5828], ["Sc", 0.0265, 0.2616, 0.7831], ["Sc", 0.012, 0.3412, 0.9465], ["O", 0.7296, 0.8952, 0.7474], ["Ba", 0.173, 0.3008, 0.7142], ["O", 0.7375, 0.5895, 0.9263], ["O", 0.4347, 0.4345, 0.6912], ["O", 0.4392, 0.2007, 0.8395], ["O", 0.1525, 0.3123, 0.5798], ["Ba", 0.5391, 0.7979, 0.8201], ["O", 0.3772, 0.2093, 0.7311], ["O", 0.8477, 0.1829, 0.5804], ["Ba", 0.4888, 0.6641, 0.672], ["O", 0.433, 0.0528, 0.8908], ["O", 0.0494, 0.1535, 0.6277], ["Sc", 0.2611, 0.8487, 0.778]]}, "structure_after_r2scan": {"lattice_angstrom": [[9.567, 5.524, 0.0], [-9.567, 5.524, 0.0], [0.0, 0.0, 51.635]], "sites_fractional": [["Ga", 0.0034, 0.5024, 0.5363], ["Ga", 0.1546, 0.8159, 0.5452], ["Ga", 0.0049, 0.9984, 0.5439], ["Ga", 0.1735, 0.3382, 0.5453], ["Ga", 0.3367, 0.6657, 0.5444], ["Ga", 0.3331, 0.165, 0.537], ["Ga", 0.5035, 0.5006, 0.5462], ["Ga", 0.6787, 0.8396, 0.5455], ["Ga", 0.4993, 0.9963, 0.5473], ["Ga", 0.6652, 0.3281, 0.5459], ["Ga", 0.8313, 0.6651, 0.5346], ["Ga", 0.8333, 0.1673, 0.5452], ["N", 0.171, 0.6664, 0.5292], ["N", 0.3259, 0.9913, 0.5328], ["N", 0.168, 0.1691, 0.5305], ["N", 0.3385, 0.4989, 0.5314], ["N", 0.5062, 0.8348, 0.5325], ["N", 0.5021, 0.3324, 0.5313], ["N", 0.6651, 0.6662, 0.5302], ["N", 0.8422, 0.0062, 0.5311], ["N", 0.6652, 0.1636, 0.532], ["N", 0.8321, 0.4966, 0.5302], ["N", 0.0001, 0.8321, 0.5297], ["N", 0.0027, 0.3341, 0.5312], ["Ga", 0.1696, 0.6685, 0.4921], ["Ga", 0.3332, 0.9969, 0.4937], ["Ga", 0.1653, 0.1675, 0.4928], ["Ga", 0.3339, 0.4998, 0.494], ["Ga", 0.5015, 0.8342, 0.4946], ["Ga", 0.502, 0.3356, 0.4932], ["Ga", 0.663, 0.6671, 0.4926], ["Ga", 0.8339, 0.0006, 0.4938], ["Ga", 0.6662, 0.1653, 0.4944], ["Ga", 0.8317, 0.4973, 0.4916], ["Ga", 0.0026, 0.8361, 0.4922], ["Ga", 0.0001, 0.3305, 0.4931], ["N", 0.0, 0.5, 0.4807], ["N", 0.1667, 0.8333, 0.4807], ["N", 0.0, 0.0, 0.4807], ["N", 0.1667, 0.3333, 0.4807], ["N", 0.3333, 0.6667, 0.4807], ["N", 0.3333, 0.1667, 0.4807], ["N", 0.5, 0.5, 0.4807], ["N", 0.6667, 0.8333, 0.4807], ["N", 0.5, 0.0, 0.4807], ["N", 0.6667, 0.3333, 0.4807], ["N", 0.8333, 0.6667, 0.4807], ["N", 0.8333, 0.1667, 0.4807], ["Ga", 0.0, 0.5, 0.4428], ["Ga", 0.1667, 0.8333, 0.4428], ["Ga", 0.0, 0.0, 0.4428], ["Ga", 0.1667, 0.3333, 0.4428], ["Ga", 0.3333, 0.6667, 0.4428], ["Ga", 0.3333, 0.1667, 0.4428], ["Ga", 0.5, 0.5, 0.4428], ["Ga", 0.6667, 0.8333, 0.4428], ["Ga", 0.5, 0.0, 0.4428], ["Ga", 0.6667, 0.3333, 0.4428], ["Ga", 0.8333, 0.6667, 0.4428], ["Ga", 0.8333, 0.1667, 0.4428], ["N", 0.1667, 0.6667, 0.4304], ["N", 0.3333, 1.0, 0.4304], ["N", 0.1667, 0.1667, 0.4304], ["N", 0.3333, 0.5, 0.4304], ["N", 0.5, 0.8333, 0.4304], ["N", 0.5, 0.3333, 0.4304], ["N", 0.6667, 0.6667, 0.4304], ["N", 0.8333, 1.0, 0.4304], ["N", 0.6667, 0.1667, 0.4304], ["N", 0.8333, 0.5, 0.4304], ["N", 0.0, 0.8333, 0.4304], ["N", 1.0, 0.3333, 0.4304], ["Ga", 0.1667, 0.6667, 0.3925], ["Ga", 0.3333, 1.0, 0.3925], ["Ga", 0.1667, 0.1667, 0.3925], ["Ga", 0.3333, 0.5, 0.3925], ["Ga", 0.5, 0.8333, 0.3925], ["Ga", 0.5, 0.3333, 0.3925], ["Ga", 0.6667, 0.6667, 0.3925], ["Ga", 0.8333, 1.0, 0.3925], ["Ga", 0.6667, 0.1667, 0.3925], ["Ga", 0.8333, 0.5, 0.3925], ["Ga", 0.0, 0.8333, 0.3925], ["Ga", 1.0, 0.3333, 0.3925], ["N", 0.0, 0.5, 0.3801], ["N", 0.1667, 0.8333, 0.3801], ["N", 0.0, 0.0, 0.3801], ["N", 0.1667, 0.3333, 0.3801], ["N", 0.3333, 0.6667, 0.3801], ["N", 0.3333, 0.1667, 0.3801], ["N", 0.5, 0.5, 0.3801], ["N", 0.6667, 0.8333, 0.3801], ["N", 0.5, 0.0, 0.3801], ["N", 0.6667, 0.3333, 0.3801], ["N", 0.8333, 0.6667, 0.3801], ["N", 0.8333, 0.1667, 0.3801], ["Ga", 0.0, 0.5, 0.3422], ["Ga", 0.1667, 0.8333, 0.3422], ["Ga", 0.0, 0.0, 0.3422], ["Ga", 0.1667, 0.3333, 0.3422], ["Ga", 0.3333, 0.6667, 0.3422], ["Ga", 0.3333, 0.1667, 0.3422], ["Ga", 0.5, 0.5, 0.3422], ["Ga", 0.6667, 0.8333, 0.3422], ["Ga", 0.5, 0.0, 0.3422], ["Ga", 0.6667, 0.3333, 0.3422], ["Ga", 0.8333, 0.6667, 0.3422], ["Ga", 0.8333, 0.1667, 0.3422], ["N", 0.1667, 0.6667, 0.3298], ["N", 0.3333, 1.0, 0.3298], ["N", 0.1667, 0.1667, 0.3298], ["N", 0.3333, 0.5, 0.3298], ["N", 0.5, 0.8333, 0.3298], ["N", 0.5, 0.3333, 0.3298], ["N", 0.6667, 0.6667, 0.3298], ["N", 0.8333, 1.0, 0.3298], ["N", 0.6667, 0.1667, 0.3298], ["N", 0.8333, 0.5, 0.3298], ["N", 0.0, 0.8333, 0.3298], ["N", 1.0, 0.3333, 0.3298], ["H", 0.3333, 1.0, 0.31], ["H", 0.1667, 0.1667, 0.31], ["H", 0.3333, 0.5, 0.31], ["H", 0.5, 0.8333, 0.31], ["H", 0.6667, 0.6667, 0.31], ["H", 0.6667, 0.1667, 0.31], ["H", 0.8333, 0.5, 0.31], ["H", 0.0, 0.8333, 0.31], ["H", 1.0, 0.3333, 0.31], ["Ga", 0.9941, 0.495, 0.0002], ["Ga", 0.1806, 0.8356, 0.0011], ["Ga", 0.9967, 0.9999, 0.9961], ["Ga", 0.1648, 0.3369, 0.9967], ["Ga", 0.3332, 0.6864, 0.0001], ["Ga", 0.3285, 0.1687, 0.9981], ["Ga", 0.5026, 0.506, 0.0073], ["Ga", 0.6711, 0.8358, 0.9981], ["Ga", 0.4844, 0.9855, 0.0032], ["Ga", 0.6614, 0.333, 0.9981], ["Ga", 0.8467, 0.6676, 0.0014], ["Ga", 0.8303, 0.1644, 0.9997], ["N", 0.1597, 0.6609, 0.0134], ["N", 0.3325, 0.0087, 0.0143], ["N", 0.1626, 0.1697, 0.0105], ["N", 0.3341, 0.5105, 0.0103], ["N", 0.5076, 0.8323, 0.0138], ["N", 0.4965, 0.3351, 0.0126], ["N", 0.6751, 0.6707, 0.012], ["N", 0.8326, 0.9994, 0.0122], ["N", 0.6574, 0.1617, 0.0107], ["N", 0.8281, 0.4935, 0.0134], ["N", 0.0116, 0.8407, 0.0118], ["N", 0.9985, 0.3309, 0.0124], ["Ga", 0.1647, 0.6655, 0.0507], ["Ga", 0.3325, 0.0015, 0.0511], ["Ga", 0.165, 0.1663, 0.0486], ["Ga", 0.3301, 0.5006, 0.05], ["Ga", 0.5019, 0.8329, 0.0509], ["Ga", 0.4995, 0.3308, 0.0505], ["Ga", 0.6702, 0.6699, 0.0506], ["Ga", 0.834, 0.0003, 0.0495], ["Ga", 0.6662, 0.1666, 0.0494], ["Ga", 0.8327, 0.4987, 0.0503], ["Ga", 0.0028, 0.8364, 0.0496], ["Ga", 1.0, 0.3327, 0.0497], ["N", 0.0, 0.5, 0.0627], ["N", 0.1667, 0.8333, 0.0627], ["N", 0.0, 0.0, 0.0627], ["N", 0.1667, 0.3333, 0.0627], ["N", 0.3333, 0.6667, 0.0627], ["N", 0.3333, 0.1667, 0.0627], ["N", 0.5, 0.5, 0.0627], ["N", 0.6667, 0.8333, 0.0627], ["N", 0.5, 0.0, 0.0627], ["N", 0.6667, 0.3333, 0.0627], ["N", 0.8333, 0.6667, 0.0627], ["N", 0.8333, 0.1667, 0.0627], ["Ga", 0.0, 0.5, 0.1006], ["Ga", 0.1667, 0.8333, 0.1006], ["Ga", 0.0, 0.0, 0.1006], ["Ga", 0.1667, 0.3333, 0.1006], ["Ga", 0.3333, 0.6667, 0.1006], ["Ga", 0.3333, 0.1667, 0.1006], ["Ga", 0.5, 0.5, 0.1006], ["Ga", 0.6667, 0.8333, 0.1006], ["Ga", 0.5, 0.0, 0.1006], ["Ga", 0.6667, 0.3333, 0.1006], ["Ga", 0.8333, 0.6667, 0.1006], ["Ga", 0.8333, 0.1667, 0.1006], ["N", 0.1667, 0.6667, 0.113], ["N", 0.3333, 1.0, 0.113], ["N", 0.1667, 0.1667, 0.113], ["N", 0.3333, 0.5, 0.113], ["N", 0.5, 0.8333, 0.113], ["N", 0.5, 0.3333, 0.113], ["N", 0.6667, 0.6667, 0.113], ["N", 0.8333, 1.0, 0.113], ["N", 0.6667, 0.1667, 0.113], ["N", 0.8333, 0.5, 0.113], ["N", 0.0, 0.8333, 0.113], ["N", 1.0, 0.3333, 0.113], ["Ga", 0.1667, 0.6667, 0.1509], ["Ga", 0.3333, 1.0, 0.1509], ["Ga", 0.1667, 0.1667, 0.1509], ["Ga", 0.3333, 0.5, 0.1509], ["Ga", 0.5, 0.8333, 0.1509], ["Ga", 0.5, 0.3333, 0.1509], ["Ga", 0.6667, 0.6667, 0.1509], ["Ga", 0.8333, 1.0, 0.1509], ["Ga", 0.6667, 0.1667, 0.1509], ["Ga", 0.8333, 0.5, 0.1509], ["Ga", 0.0, 0.8333, 0.1509], ["Ga", 1.0, 0.3333, 0.1509], ["N", 0.0, 0.5, 0.1633], ["N", 0.1667, 0.8333, 0.1633], ["N", 0.0, 0.0, 0.1633], ["N", 0.1667, 0.3333, 0.1633], ["N", 0.3333, 0.6667, 0.1633], ["N", 0.3333, 0.1667, 0.1633], ["N", 0.5, 0.5, 0.1633], ["N", 0.6667, 0.8333, 0.1633], ["N", 0.5, 0.0, 0.1633], ["N", 0.6667, 0.3333, 0.1633], ["N", 0.8333, 0.6667, 0.1633], ["N", 0.8333, 0.1667, 0.1633], ["Ga", 0.0, 0.5, 0.2012], ["Ga", 0.1667, 0.8333, 0.2012], ["Ga", 0.0, 0.0, 0.2012], ["Ga", 0.1667, 0.3333, 0.2012], ["Ga", 0.3333, 0.6667, 0.2012], ["Ga", 0.3333, 0.1667, 0.2012], ["Ga", 0.5, 0.5, 0.2012], ["Ga", 0.6667, 0.8333, 0.2012], ["Ga", 0.5, 0.0, 0.2012], ["Ga", 0.6667, 0.3333, 0.2012], ["Ga", 0.8333, 0.6667, 0.2012], ["Ga", 0.8333, 0.1667, 0.2012], ["N", 0.1667, 0.6667, 0.2136], ["N", 0.3333, 1.0, 0.2136], ["N", 0.1667, 0.1667, 0.2136], ["N", 0.3333, 0.5, 0.2136], ["N", 0.5, 0.8333, 0.2136], ["N", 0.5, 0.3333, 0.2136], ["N", 0.6667, 0.6667, 0.2136], ["N", 0.8333, 1.0, 0.2136], ["N", 0.6667, 0.1667, 0.2136], ["N", 0.8333, 0.5, 0.2136], ["N", 0.0, 0.8333, 0.2136], ["N", 1.0, 0.3333, 0.2136], ["H", 0.3333, 1.0, 0.2333], ["H", 0.1667, 0.1667, 0.2333], ["H", 0.3333, 0.5, 0.2333], ["H", 0.5, 0.8333, 0.2333], ["H", 0.6667, 0.6667, 0.2333], ["H", 0.6667, 0.1667, 0.2333], ["H", 0.8333, 0.5, 0.2333], ["H", 0.0, 0.8333, 0.2333], ["H", 1.0, 0.3333, 0.2333], ["O", 0.8174, 0.5595, 0.6893], ["Sc", 0.7573, 0.0383, 0.7251], ["Sc", 0.7441, 0.1321, 0.8376], ["Sc", 0.8076, 0.2351, 0.8952], ["Ba", 0.06, 0.6334, 0.6711], ["Ba", 0.9623, 0.0489, 0.8773], ["O", 0.6609, 0.8178, 0.9626], ["Ba", 0.1049, 0.5016, 0.8447], ["O", 0.9789, 0.4829, 0.9653], ["O", 0.2877, 0.5125, 0.8192], ["O", 0.3641, 0.7986, 0.8624], ["Ba", 0.0928, 0.5123, 0.602], ["Sc", 0.7871, 0.0141, 0.9366], ["O", 0.882, 0.4003, 0.9176], ["O", 0.0907, 0.7229, 0.8109], ["O", 0.5382, 0.5144, 0.5802], ["O", 0.8735, 0.2028, 0.7492], ["O", 0.3555, 0.0479, 0.7838], ["O", 0.0896, 0.7478, 0.5774], ["O", 0.3418, 0.1673, 0.9636], ["Ba", 0.2655, 0.9831, 0.6034], ["O", 0.6508, 0.3492, 0.9631], ["O", 0.8242, 0.0813, 0.8057], ["O", 0.0905, 0.9354, 0.7688], ["O", 0.9101, 0.7537, 0.6422], ["O", 0.9145, 0.2538, 0.8621], ["O", 0.6175, 0.9169, 0.644], ["O", 0.5208, 0.6197, 0.7841], ["O", 0.6758, 0.9542, 0.8571], ["O", 0.2433, 0.5786, 0.6405], ["Ba", 0.8587, 0.7239, 0.5961], ["O", 0.759, 0.4435, 0.6295], ["O", 0.6302, 0.1162, 0.7181], ["Ba", 0.4411, 0.0427, 0.9403], ["O", 0.9343, 0.1826, 0.9166], ["O", 0.3884, 0.7384, 0.7172], ["Ba", 0.7953, 0.3866, 0.7251], ["O", 0.5641, 0.079, 0.819], ["O", 0.3056, 0.6482, 0.5781], ["O", 0.646, 0.0359, 0.9136], ["Sc", 0.5832, 0.405, 0.6073], ["O", 0.8111, 0.8757, 0.9134], ["O", 0.8835, 0.672, 0.9672], ["Ba", 0.5121, 0.7295, 0.6075], ["Sc", 0.3204, 0.441, 0.7873], ["Sc", 0.1882, 0.6595, 0.7306], ["O", 0.8314, 0.1678, 0.9644], ["O", 0.4916, 0.376, 0.8937], ["Sc", 0.5253, 0.965, 0.8793], ["O", 0.6213, 0.4843, 0.7387], ["Sc", 0.6185, 0.499, 0.7773], ["O", 0.3511, 0.7838, 0.7686], ["Sc", 0.4695, 0.7102, 0.7513], ["O", 0.0652, 0.4928, 0.71], ["O", 0.8977, 0.0357, 0.7029], ["Ba", 0.3805, 0.0225, 0.7095], ["O", 0.3377, 0.8409, 0.9776], ["O", 0.5782, 0.5514, 0.6354], ["Sc", 0.8098, 0.7765, 0.9463], ["O", 0.8166, 0.6529, 0.7819], ["Sc", 0.8195, 0.494, 0.9446], ["Ba", 0.445, 0.3994, 0.939], ["O", 0.6854, 0.3523, 0.5799], ["Sc", 0.0016, 0.1435, 0.5937], ["Ba", 0.9095, 0.7657, 0.7337], ["Sc", 0.9275, 0.5568, 0.7913], ["Ba", 0.6698, 0.1521, 0.615], ["Ba", 0.8946, 0.8758, 0.8062], ["O", 0.4235, 0.2267, 0.6184], ["O", 0.335, 0.4897, 0.7458], ["Ba", 0.2006, 0.8981, 0.8527], ["O", 0.6427, 0.1873, 0.8698], ["O", 0.6787, 0.3683, 0.7936], ["Ba", 0.7079, 0.6584, 0.8818], ["O", 0.1722, 0.3656, 0.9618], ["O", 0.9642, 0.4021, 0.8021], ["Sc", 0.4765, 0.2188, 0.8745], ["O", 0.4125, 0.3227, 0.7872], ["O", 0.0506, 0.0034, 0.5783], ["O", 0.7293, 0.8475, 0.5788], ["O", 0.9311, 0.8349, 0.8541], ["Sc", 0.2467, 0.14, 0.7685], ["O", 0.0461, 0.6431, 0.7593], ["Sc", 0.4851, 0.2066, 0.8094], ["Ba", 0.854, 0.9586, 0.657], ["Sc", 0.4285, 0.4036, 0.7243], ["Ba", 0.5998, 0.0552, 0.7726], ["Sc", 0.7476, 0.57, 0.6546], ["O", 0.1551, 0.794, 0.7106], ["Ba", 0.2922, 0.3558, 0.6392], ["O", 0.948, 0.9682, 0.9622], ["O", 0.1384, 0.2446, 0.7773], ["O", 0.478, 0.9994, 0.5817], ["Sc", 0.9587, 0.2408, 0.7846], ["Sc", 0.9917, 0.3317, 0.9453], ["O", 0.663, 0.8716, 0.7474], ["Ba", 0.1051, 0.2852, 0.7184], ["O", 0.7262, 0.5899, 0.9263], ["O", 0.3697, 0.4191, 0.6893], ["O", 0.3731, 0.1705, 0.8415], ["O", 0.1582, 0.3222, 0.5803], ["Ba", 0.4749, 0.7734, 0.8216], ["O", 0.3099, 0.1961, 0.7319], ["O", 0.8526, 0.1807, 0.5802], ["Ba", 0.4449, 0.6805, 0.6746], ["O", 0.3829, 0.0338, 0.8923], ["O", 0.0262, 0.1675, 0.6301], ["Sc", 0.1955, 0.8315, 0.7798]]}, "definitions": "The barrier for holes is the channel's valence edge less the insulator's, and that for electrons is the insulator's conduction edge less the channel's. By our own rule, the glass's valence edge passes over one filled level for every 20 anions, which in oxides usually puts it 0.2 to 0.7 eV under the highest, and with nitrogen can put it further. Its conduction edge passes over up to as many empty levels that are spread over fewer than ten atoms.", "run_times": ["r²SCAN and HSE06 on the channel's crystal (4 atoms): 11 s on 16 vCPUs (Intel Xeon).", "melt, quench and vibrations of the glass with PET-MAD, 6 runs (99 atoms): 822 to 1,920 s each on 4 vCPUs (AMD EPYC, Intel Xeon).", "r²SCAN relaxation of the glass in the DFT code, 6 runs (99 atoms): 348 to 1,163 s each on 16 vCPUs (Intel Xeon).", "levels of the glass in the DFT code, once with HSE06 and twice with dielectric-dependent PBE0, 6 runs (99 atoms): 363 to 711 s each on 16 vCPUs (AMD EPYC, Intel Xeon).", "melt and quench of the insulator on the channel with PET-MAD, 10 runs (276 atoms): 1,016 to 2,863 s each on 16 vCPUs (AMD EPYC, Intel Xeon).", "r²SCAN relaxation of the stack in the DFT code, 10 runs (366 atoms): 542 to 1,693 s each on 16 vCPUs (Intel Xeon)."]}